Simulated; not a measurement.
{"formula": "KMgCo2Cl8", "space_group": "P-1", "property": "Bader charges", "method": {"name": "r²SCAN+U+rVV10 (U = 2.3 eV on Co), with Bader's analysis of the density", "program": "our DFT code", "known_error": "In our tests on over 100 crystals, our DFT code's and VASP's mean charges of an element differed by 0.01 e in the median, and by about 0.3 e at most, in perchlorates, where our DFT code's match a calculation with all the electrons."}, "notes": ["Sites are numbered by element in the order of the structure's list, and are given only where an element's atoms differ by 0.05 e or more.", "A Bader charge is not an oxidation state: in a salt it's usually smaller, and in an alloy it also counts how the atoms share the space.", "Our own script averages the atoms' charges, and gives any maximum of the density on a bond between two like atoms of a non-metal or metalloid to those atoms.", "The remaining notes are on the crystal's structure and ground state.", "In our tests on five chlorides and bromides, the gap in r²SCAN with a U was up to 1.5 eV too narrow.", "r²SCAN+U+rVV10 can choose the wrong magnetic order, or give one to a crystal that really has none."], "caution": "The crystal's structure or ground state is in some doubt; see the notes after the results.", "values": {"mean_charges_e": {"K": 0.9, "Mg": 1.74, "Co": 1.29, "Cl": -0.65}, "charges_of_unlike_sites_e": {"Cl1": -0.69, "Cl2": -0.7, "Cl3": -0.54, "Cl4": -0.69}, "mean_basin_volumes_Å3": {"K": 23.1, "Mg": 5.5, "Co": 12.1, "Cl": 29.6}}, "structure": {"cell": {"a": 6.132, "b": 6.229, "c": 9.269, "alpha": 72.05, "beta": 73.11, "gamma": 60.58}, "sites": [["K", "1a", 0, 0, 0], ["Mg", "1h", 0.5, 0.5, 0.5], ["Co", "2i", 0.247, 0.2388, 0.2608], ["Cl", "2i", 0.1284, 0.7749, 0.6703], ["Cl", "2i", 0.2161, 0.5737, 0.3256], ["Cl", "2i", 0.3436, 0.2962, 0.0073], ["Cl", "2i", 0.4332, 0.1291, 0.6586]], "relaxed_in": "r²SCAN+U+rVV10 (U = 2.3 eV on Co)", "starting_structure": "a calculated one from the Alexandria database"}, "ground_state": {"method": "r²SCAN+U+rVV10", "program": "our DFT code", "energy_above_hull_meV_per_atom": 101, "magnetic_order": "antiferromagnetic", "kind_of_order_is_decided_in_this_method": false}, "notes_on_the_results": {"notes": ["The remaining notes are on the crystal's structure and ground state.", "The crystal's relaxation began in space group R-3 with 12 atoms in the primitive cell, and didn't keep that symmetry.", "The magnetic order is undecided, since the lowest states are too close to rank with confidence."]}, "run_times": {"this_property": ["Our DFT code, r²SCAN+U+rVV10 single point with Bader charges (24 atoms, 200 k-points, spin-polarised): 3.9 min on 16 vCPUs (Intel Xeon)."]}}